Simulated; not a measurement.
{"film": "amorphous In–Ga–Zn oxide (In:Ga:Zn = 3:1:1)", "defect": "one added H", "method": "Plane-wave PAW DFT in VASP 6.6.1, with the potentials In_d, Ga_d_GW, Zn, O and H, at 450 eV, in a periodic amorphous cell of about 72 metal atoms, made self-consistent at the one k-point (¼, ¼, ¼). Each run begins with a rough one in PBEsol, which in a charged cell gives a BRMIX warning, as it starts from neutral atoms. Every run is a single point at a structure that r²SCAN relaxed in our DFT code, in a cell that a learned potential had quenched. A defect's structure is a minimum from a search about one site. It needn't be the lowest there, nor its charge the stable one. The cell has one defect for about 100 O, and a uniform background cancels any charge. Its O are matched to the perfect film's by the least movement, which also names any vacant site, and a distance from the defect is from the nearest of that site and its H. r²SCAN and LAK are meta-GGAs, and HSE06 is a screened hybrid. A shift is a core electron's binding energy, as XPS sees it, less its element's mean in the perfect cell. An initial-state shift has no hole, and is that of the depth of r²SCAN's 1s level, for the metals too. A shift with the hole comes from the cost in total energy of taking an electron from one atom's O 1s, In 3d, Ga 2p or Zn 2p shell and out of the cell, while the valence electrons relax, without spin, and the atoms and the other core electrons are held. That cost less the 1s level's depth is set against its mean over eight O, or two atoms of that metal, drawn at random from the perfect cell, and the difference is added to the initial-state shift. A defect's cell is aligned with the perfect one on the levels of the half of the atoms that lie furthest from the defect. The atoms described are any hydroxyl's O, the nearest metal to any H on metal and, where electrons are trapped, the nearby metal or pair of metals whose spheres gain most s electrons in r²SCAN. Beside an H, those must also match the metals that hold the electrons in our DFT code. If that leaves no O or no metal, the most changed one is added, which is that within 4 Å whose 1s level the defect moves most, up or down. In, Ga and Zn count as bonded to O within 2.65, 2.35 and 2.5 Å, and to H within 2.45, 2.2 and 2.25, and H to O within 1.3.", "film's_making": "The film is modelled by 8 cubic, periodic and stoichiometric cells of 168 atoms, with no surface and no hydrogen of their own. A learned potential cooled each from a melt, at 10 K/ps from 1,900 to 700 K, at no pressure. r²SCAN relaxed the cells to zero pressure, though a cube keeps a shear stress of about 1 GPa, and aged them: it put a vacancy (neutral, and +2) or a proton at each O, or a hydride beside each metal atom, relaxed, undid that and relaxed again, and kept any form that was over 0.04 eV lower with no O–O or metal–metal bond. A wider search can still find lower ones. A sputtered or ALD film isn't made so, and its structure may differ.", "known_errors": "An initial-state shift can have the wrong sign beside a defect: in our first 450 or so defects, r²SCAN's hole added 0.4 to 1.0 eV at a hydroxyl, and took 0.3 to 1.0 eV from a metal with trapped electrons, 0.2 ± 0.1 from a hydride's metal and 0.1 ± 0.2 from an O beside a vacancy. Beside a charged defect that was alone, with no free carriers, the shifts would be roughly 0.2 eV higher for each positive charge and lower for each negative one, which can be 100% of them, and that isn't added. The few drawn atoms leave the zero of the shifts with a hole unsure by about 0.04 eV, or 8% of a shift of 0.5 eV. In five defects' cells, a cutoff of 600 eV or four k-points moved r²SCAN's shifts by at most 0.01 eV, or 2% of their mean size. Between gases, such shifts were within about 5% of those of PySCF with all electrons, though each metal had only two or three gases. No larger cell was tried, and no second code has repeated a film.", "lab_check": "Against hydroxyls' measured O 1s shifts in eight crystalline hydroxides and oxyhydroxides, r²SCAN's were 14% (0.16 eV) off on average, mostly too small, which passes our bar of 25%. LAK's and HSE06's were 12% off. In amorphous InGaZnO₄, ZnGa₂O₄ and ZnAl₂O₄, seven separations of O 1s from a metal's line, less the same in that metal's own oxide, were 92% (0.23 eV) off in r²SCAN, which misses that bar, though the sources themselves scatter by 0.1 to 0.3 eV. The shifts of metal–metal bonds in GaSe and InSe had the right sign and were 33% too small, but are too few for a test. No shift at a vacancy or a hydride was checked.", "series": "XPS shifts: added H atoms in amorphous In–Ga–Zn oxide (In:Ga:Zn = 3:1:1)", "cell": {"name": "cell 1, site 124", "atoms_with_no_defect": "In42 Ga14 Zn14 O98", "side_Å": 13.01, "film's_density_g/cm³": 6.27}, "charge": "−1", "hydrogen_is": "a hydroxyl", "atoms_within_4_Å_of_the_defect_or_described_below,_by_their_numbers_in_this_cell,_xyz_in_Å": "H 168: 0.00 0.00 0.00; O 124: 0.42 -0.71 -0.52; O 142: -0.57 1.99 0.39; In 7: 2.35 -0.73 0.37; O 119: -2.10 -1.02 1.05; O 157: 1.05 -0.82 2.22; Zn 59: -0.49 -2.41 -1.08; O 105: 2.35 1.32 0.31; In 22: -2.47 1.11 0.35; In 21: -0.73 0.23 -2.70; In 28: -0.70 -2.10 2.12; In 31: 1.18 2.46 1.57; O 76: -1.98 -1.50 -1.94; O 113: -2.56 1.33 -2.00; O 160: -0.32 -3.49 0.54; In 25: 2.04 -0.12 -2.97; Zn 61: -3.20 -2.04 -0.56; O 70: 0.66 -2.97 -2.45; O 78: 3.55 -1.03 -1.44", "about_this_form": ["In r²SCAN this form's highest filled level lies over the conduction edge or within 0.3 eV of it, so in a larger cell the band may take its electrons.", "Its H is bonded as at charge +1, and metals nearby trap the two further electrons. Except in Ga-rich films with no In, such forms nearly always lie over their site's form at +1 in HSE06, even with the Fermi level at the conduction edge.", "The film doesn't go back once this defect is undone, so its changes include a lasting rearrangement."], "atoms": [{"line": "O 1s of atom 124", "is": "a hydroxyl's O", "neighbours_(and_how_many_O_each_metal_has)": "Zn at 2.01 Å (4 O), In at 2.13 Å (6 O), In at 2.63 Å (5 O); H at 0.973 Å", "from_the_defect_Å": 0.97, "in_the_perfect_film": "In at 2.06 Å (5 O), In at 2.06 Å (5 O), In at 2.17 Å (6 O)", "moved_from_there_Å": 1.32, "initial-state_shift_in_r²SCAN_eV": 0.26, "of_which_the_change_from_the_perfect_film_eV": 0.23, "shift_with_the_hole_eV": {"r²SCAN": 0.79, "LAK": 0.88, "HSE06": 0.73}}, {"line": "In 3d of atom 25", "is": "a metal with a share of the trapped electrons", "neighbours": "O at 2.16, 2.19, 2.29 and 2.33 Å; nearest metal In at 2.81 Å", "from_the_defect_Å": 3.61, "in_the_perfect_film": "O at 2.06, 2.07, 2.18, 2.18 and 2.18 Å; nearest metal In at 3.11 Å", "moved_from_there_Å": 0.35, "s_electrons_gained_in_r²SCAN": 0.14, "initial-state_shift_in_r²SCAN_eV": 0.27, "of_which_the_change_from_the_perfect_film_eV": 0.16, "shift_with_the_hole_eV": {"r²SCAN": -0.49, "LAK": -0.5, "HSE06": -0.56}}, {"line": "In 3d of atom 21", "is": "a metal with a share of the trapped electrons", "neighbours": "O at 2.18, 2.19, 2.25, 2.26 and 2.63 Å; nearest metal In at 2.81 Å", "from_the_defect_Å": 2.8, "in_the_perfect_film": "O at 2.06, 2.14, 2.15, 2.15 and 2.19 Å; nearest metal Zn at 2.98 Å", "moved_from_there_Å": 0.21, "s_electrons_gained_in_r²SCAN": 0.09, "initial-state_shift_in_r²SCAN_eV": 0.29, "of_which_the_change_from_the_perfect_film_eV": 0.2, "shift_with_the_hole_eV": {"r²SCAN": -0.39, "LAK": -0.41, "HSE06": -0.45}}], "other_atoms_within_4_Å": {"columns": "the atom (and its neighbours), its distance from the defect in Å, its initial-state shift in r²SCAN, and the change in that from the perfect film, in eV", "rows": ["O 142 (In2Zn) 2.11 -0.28 0.02", "In 7 (6 O) 2.49 -0.15 -0.44", "O 119 (In3Zn) 2.56 -0.77 -0.03", "O 157 (In4) 2.59 -0.02 -0.11", "Zn 59 (4 O) 2.68 -0.39 -0.22", "O 105 (In3) 2.71 -0.32 -0.05", "In 22 (6 O) 2.73 0.06 -0.10", "In 28 (6 O) 3.07 -0.13 0.15", "In 31 (5 O) 3.15 -0.11 0.07", "O 76 (InZn3) 3.16 -0.35 -0.30", "O 113 (In4) 3.51 0.31 -0.19", "O 160 (In3Zn) 3.55 0.06 0.13", "Zn 61 (5 O) 3.83 0.17 0.03", "O 70 (InGaZn) 3.91 -0.87 -0.08", "O 78 (In4) 3.97 0.20 0.01"]}, "initial-state_shifts_in_r²SCAN_of_the_cell's_97_O_other_than_a_hydroxyl's": {"mean_change_from_the_perfect_film_of_the_9_within_4_Å_eV": -0.07, "greatest_eV": {"here": 0.93, "at_the_same_sites_in_the_perfect_film": 0.86}, "number_over_+0.8_eV": {"here": 1, "at_the_same_sites_in_the_perfect_film": 3}}, "rough_addition_to_the_shifts_beside_the_defect_if_it_were_alone,_with_no_background_or_free_carriers,_as_a_point_charge_in_the_film's_calculated_static_permittivity_eV": -0.19, "mean_seconds_for_one_hole_on_16_vCPUs,_with_the_last_two_starting_from_r²SCAN's_orbitals": {"the start in PBEsol": 214, "r²SCAN": 348, "LAK": 404, "HSE06": 2388}, "run_times": ["r²SCAN ground state, with core levels and field gradients, in VASP, 2 runs (168 to 169 atoms): 529 to 737 s each on 16 vCPUs (AMD EPYC, Intel Xeon).", "single points with a core hole in r²SCAN, then LAK, then HSE06, in VASP, 3 runs (169 atoms): 2,418 to 4,398 s each on 16 vCPUs (AMD EPYC, Intel Xeon).", "LAK ground state, with core levels and field gradients, in VASP (169 atoms): 1,001 s on 16 vCPUs (Intel Xeon).", "HSE06 ground state, with core levels and field gradients, in VASP (169 atoms): 3,183 s on 16 vCPUs (Intel Xeon)."]}